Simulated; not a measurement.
{"formula": "Al1.25Sc0.75O3", "space_group": "R-3c", "property": "random alloy", "of": {"alloy": "(Al1-xScx)2O3", "x": 0.375}, "method": {"name": "r²SCAN on a special quasirandom cell of 120 atoms, at 0 K and without the entropy of mixing; the gap is HSE06's without spin–orbit coupling, self-consistent on one k-point, plus what a dense mesh adds in the end members, and with degenerate band edges averaged", "program": "The DFT code, and icet 4.0 for the arrangement"}, "notes": ["The distances are means over each shared site's 6 nearest atoms.", "The formation energy is relative to hcp Sc (ferromagnetic in r²SCAN, unlike the real metal; the moments lower that metal by about 40 meV per Sc atom), fcc Al and O₂ molecules.", "Coordinates of k are in the reciprocal axes of the conventional cell."], "caution": "Some of these results are doubtful; see the notes after them.", "structure": {"cell": {"a": 4.986, "c": 13.466}, "sites": [[{"Al": 0.625, "Sc": 0.375}, "12c", 0, 0, 0.1453], ["O", "18e", 0.303, 0, 0.25]], "relaxed_in": "r²SCAN", "starting_structure": "one between the relaxed Al2O3 and Sc2O3, both begun in the structure of Al2O3, which is a measured one from the Crystallography Open Database"}, "values": {"band_gap_eV": 6.32, "band_gap_with_spin_orbit_eV": 6.32, "gap_type": null, "bowing_at_this_x_eV": null, "end_members_gaps_in_this_structure_eV": {"Al2O3": 8.1, "Sc2O3": 6.03}, "mixing_energy_meV_per_atom": 73.5, "interaction_parameter_eV_per_shared_site": 0.784, "formation_energy_eV_per_atom": -3.426, "density_g_per_cm3": 3.97, "volume_Å3_per_atom": 9.66, "volume_above_vegards_law_percent": 0.6, "mean_nearest_neighbour_distances_Å": {"Al–O": 1.95, "Sc–O": 2.09}}, "ground_state": {"method": "r²SCAN", "program": "dft", "energy_above_hull_meV_per_atom": 88}, "notes_on_the_results": {"notes": ["The conduction bottom has only 11% of its weight near k = (0.29, 0.29, 0), unlike an end member's, so the gap counts as neither direct nor indirect. It may be narrower in a larger cell.", "The bowing has no value, since a band edge is unlike the end members'. Taken as they stand, the gaps would give 12.31 eV.", "That figure is of the gap from Γ to near k = (0.29, 0.29, 0), which is 11.12 eV in Al2O3 and 6.03 in Sc2O3.", "Among measured and predicted phases the hull is of Al2O3 (R-3c) and Sc3AlO6 (R-3), and lies 14 meV per atom below the end members in this structure, from which the mixing energy is taken.", "The structure is the supercell's average, in Al2O3's symmetry, and the atoms lie up to 0.25 Å from its sites. A learned potential took the relaxation's first steps, and DFT finished it."], "on_the_method": {"known_error": "In our tests on 19 crystals other than halides to which it gave over 6 eV, HSE06 missed the measured gap, mostly an edge of absorption, by 0.65 eV on average, and was usually too narrow."}}, "run_times": {"this_property": ["r²SCAN single point, 7 runs (10 atoms): from 3 s (100 k-points, spin-polarised) to 9 s (4×4×4 k-mesh, spin-polarised) on 4 vCPUs, summing to 42 s.", "r²SCAN relaxation, 4 runs (10 atoms): from 5 s (100 k-points, 5 steps) to 8 s (50 k-points, 6 steps) on 4 vCPUs, summing to 27 s.", "r²SCAN relaxation (120 atoms, 2×2×2 k-mesh, 4 steps): 58 s on 16 vCPUs (AMD EPYC).", "r²SCAN single point with band energies, 7 runs (10 atoms): from 2 s (100 k-points, bands at 3 k-points) to 11 s (108 k-points, bands at 66 k-points) on 4 vCPUs, summing to 39 s.", "r²SCAN single point with band energies (120 atoms, 1 k-point, bands at 4 k-points): 20 s on 16 vCPUs (AMD EPYC).", "The learned potential PET-MAD, first guess at the structure, which DFT may not use (10 atoms): 16 s on 4 vCPUs (AMD EPYC).", "The learned potential PET-MAD, relaxations of the shaken end members, with the choice of their supercell (120 atoms): 50 s on 4 vCPUs (AMD EPYC).", "HSE06 single point with band energies, 4 runs (10 atoms, bands at 3 k-points): from 8 s (4×4×4 k-mesh) to 16 s (12 k-points) on 16 vCPUs (AMD EPYC), summing to 44 s.", "icet and the learned potential PET-MAD, search for a special quasirandom structure, and its relaxation to start DFT from (120 atoms): 74 s on 4 vCPUs (AMD EPYC).", "r²SCAN+SOC single point with band energies, 2 runs (10 atoms, 12 k-points, bands at 3 k-points): 6 to 9 s each on 4 vCPUs (AMD EPYC).", "HSE06 single point with unfolded bands (120 atoms, 1 k-point, bands at 2 k-points): 10 min on 16 vCPUs (AMD EPYC).", "Together these used 3.5 vCPU-hours.", "Its runs, timed or not, include those on its pure end members."]}}